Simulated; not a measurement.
{"material": "amorphous Hf₈₈Si₁₂ oxide", "family": "amorphous high-κ oxides", "design": {"base": "Hf", "second": "Si", "second_percent": 12, "third": null, "third_percent": 0, "fourth": null, "fourth_percent": 0, "nitrogen": 0}, "nominal_atomic_percent": {"Hf": 29.33, "O": 66.67, "Si": 4.0}, "method": "One cell of this glass, which learned potentials quenched from the melt and DFT then relaxed. One cell's values scatter about the glass's. Springs kept the hot anions from pairing. So fast a quench leaves more disorder than a real glass has, and the composition may really crystallise or unmix. VASP then calculated the cells in r²SCAN+rVV10 at one k-point, without spin. A cell counts as relaxed if no force is over 0.15 eV/Å. A learned potential proposes how the ions follow a strain or a field, and directions in which it slides are pinned. That can leave one cell's modulus a fifth too high. The moduli are Voigt's averages, an upper bound. Neighbours are counted within 1.32 times the cation's usual distance to its three nearest anions, and their means are over the cations. The mean bond length averages each kind of bond's median. The formation energy is from the elements' crystals and molecules, whose runs had their own cutoff and k-meshes, with no correction. The electrons' responses are plain r²SCAN's. The spectrum is of independent electrons on a finer mesh, with the empty bands raised by HSE06's shift. Tauc's line is fitted where α is 30,000 to 200,000 per cm, and no gap is given where it ends well below the cells' lowest transitions. The index is at 633 nm, from ε∞ in a finite field, with that spectrum's dispersion.", "check_against_measurements": {"summary": "Against measurements on dense films and bulk glasses of oxides and oxynitrides, this method's mean error, and its root-mean-square error in a change, were: density 1% low and 5% (45 cases); Young's modulus 18% low and 21% (29 cases); index 1% high and 3% (34 cases); dielectric constant κ 3% low and 37% (76 cases); Tauc gap 13% low and 23% (31 cases, and 1 with no value). Over amorphous materials of all sorts, they were 1% high and 2% for 50 bond lengths, and 1% high and 13% for 53 coordination numbers. No formation energy or thermal conductivity was compared.", "properties": {"density": {"bar": "met", "least_change_taken_as_resolved": "12%"}, "Young's modulus": {"bar": "missed, with an error in a change of 21% (23% among films), against a bar of 11% and 64% for predicting no change", "least_change_taken_as_resolved": "26%"}, "refractive index": {"bar": "missed, with an error in a change of 4.1% among films, against a bar of 3.5% and 19% for predicting no change", "least_change_taken_as_resolved": "7%"}, "dielectric constant κ": {"bar": "missed, with an error in a change of 37% (45% among films), against a bar of 15% and 90% for predicting no change", "least_change_taken_as_resolved": "57%"}, "Tauc gap": {"bar": "missed, with an error in a change of 23%, against a bar of 9% and 39% for predicting no change", "least_change_taken_as_resolved": "26%"}, "mean bond length": {"bar": "missed, with an error in a change of 2.7% among films, against a bar of 2% and 22% for predicting no change", "least_change_taken_as_resolved": "4%"}, "mean coordination number": {"bar": "missed, with an error in a change of 13% (15% among films), against a bar of 10% and 69% for predicting no change", "least_change_taken_as_resolved": "17%"}}}, "atoms_in_the_cell": {"Hf": 29, "O": 66, "Si": 4}, "density_g_per_cm3": 9.039, "youngs_modulus_gpa": 174.062, "mean_coordination": 6.394, "mean_bond_length_angstrom": 2.076, "formation_energy_ev_per_atom": -3.658, "bulk_modulus_gpa": 153.102, "shear_modulus_gpa": 66.41, "failures": [], "structure_from_the_learned_potential": {"cubic_cell_side_angstrom": 10.545, "positions_angstrom": {"Hf": [[3.147, 0.309, 1.015], [1.778, 4.393, 0.901], [10.364, 6.299, 8.31], [7.571, 10.044, 8.558], [8.934, 4.875, 1.264], [5.177, 5.791, 5.64], [5.221, 5.561, 2.296], [5.542, 0.875, 3.174], [9.711, 7.955, 0.558], [9.238, 2.451, 9.313], [7.397, 8.011, 3.007], [0.234, 2.026, 1.958], [7.747, 3.291, 3.943], [10.42, 1.062, 6.397], [6.002, 2.462, 6.863], [0.269, 4.748, 4.176], [2.047, 4.251, 6.972], [4.66, 4.826, 9.098], [8.22, 0.26, 1.246], [8.755, 4.274, 6.66], [6.172, 2.62, 0.22], [5.519, 8.339, 0.044], [2.7, 1.033, 5.291], [1.968, 8.304, 6.127], [4.376, 8.585, 4.08], [2.516, 7.648, 9.505], [4.268, 10.442, 7.744], [0.196, 9.868, 3.348], [1.85, 7.042, 2.618]], "O": [[7.077, 1.82, 2.177], [7.38, 1.152, 9.988], [3.222, 4.81, 2.336], [4.409, 6.799, 9.634], [1.022, 6.577, 4.349], [0.476, 5.504, 2.146], [3.618, 7.179, 5.46], [8.534, 7.766, 4.655], [9.471, 3.487, 2.781], [9.424, 0.876, 2.869], [5.868, 6.897, 3.991], [6.051, 7.106, 6.824], [2.117, 2.242, 0.516], [0.926, 1.018, 4.336], [9.485, 6.14, 10.171], [0.004, 7.786, 6.636], [7.927, 3.642, 0.033], [8.489, 6.269, 7.426], [7.781, 2.899, 7.8], [3.828, 7.325, 2.55], [7.048, 4.558, 2.499], [9.244, 2.544, 5.526], [0.253, 4.965, 6.297], [1.564, 3.327, 2.901], [9.819, 9.882, 5.287], [4.026, 1.736, 6.765], [6.478, 9.616, 1.399], [2.589, 3.681, 9.058], [3.109, 8.68, 7.85], [8.724, 9.445, 10.247], [7.041, 7.846, 9.221], [4.12, 4.692, 7.056], [3.117, 0.839, 9.281], [1.363, 0.292, 1.923], [6.235, 7.038, 1.412], [1.872, 6.154, 8.03], [3.901, 10.193, 2.817], [3.701, 2.151, 3.808], [1.966, 8.872, 4.12], [2.152, 6.261, 0.427], [4.751, 1.507, 1.245], [1.563, 10.309, 6.566], [9.946, 4.219, 8.413], [6.251, 0.519, 7.246], [4.73, 4.463, 4.057], [1.518, 2.383, 6.421], [6.176, 9.569, 3.92], [5.513, 9.827, 9.2], [6.478, 5.331, 8.65], [10.521, 3.662, 0.447], [3.938, 9.918, 5.657], [9.138, 0.733, 7.932], [9.748, 1.291, 0.387], [0.505, 7.962, 9.44], [8.855, 4.931, 4.668], [5.36, 2.868, 8.917], [0.666, 1.855, 8.751], [8.186, 8.867, 7.096], [8.975, 9.171, 2.295], [3.465, 9.016, 0.213], [2.365, 4.346, 4.945], [8.681, 6.77, 1.932], [5.036, 4.386, 0.532], [0.732, 8.397, 1.771], [6.343, 1.939, 4.738], [6.736, 4.247, 5.835]], "Si": [[9.191, 8.485, 5.921], [7.024, 6.73, 8.043], [2.094, 2.114, 9.396], [3.203, 3.744, 3.66]]}}, "structure_relaxed_by_dft": {"cubic_cell_side_angstrom": 10.524, "positions_angstrom": {"Hf": [[3.141, 0.312, 1.034], [1.79, 4.373, 0.898], [10.354, 6.282, 8.291], [7.546, 10.03, 8.541], [8.931, 4.865, 1.264], [5.173, 5.769, 5.631], [5.207, 5.566, 2.283], [5.548, 0.87, 3.163], [9.697, 7.934, 0.545], [9.216, 2.449, 9.297], [7.398, 7.983, 2.995], [0.236, 2.008, 1.992], [7.727, 3.278, 3.931], [10.398, 1.059, 6.386], [5.972, 2.47, 6.855], [0.268, 4.749, 4.174], [2.026, 4.225, 6.964], [4.625, 4.82, 9.08], [8.203, 0.263, 1.237], [8.727, 4.273, 6.644], [6.159, 2.632, 0.233], [5.493, 8.323, 0.057], [2.688, 1.005, 5.245], [1.957, 8.243, 6.091], [4.391, 8.573, 4.082], [2.512, 7.65, 9.48], [4.253, 10.418, 7.714], [0.189, 9.814, 3.335], [1.883, 7.007, 2.611]], "O": [[7.073, 1.833, 2.175], [7.353, 1.158, 9.97], [3.166, 4.902, 2.383], [4.395, 6.79, 9.62], [1.046, 6.58, 4.367], [0.478, 5.495, 2.154], [3.621, 7.151, 5.434], [8.541, 7.748, 4.634], [9.459, 3.476, 2.786], [9.385, 0.854, 2.872], [5.874, 6.876, 3.986], [6.033, 7.092, 6.818], [2.114, 2.225, 0.528], [0.914, 1.025, 4.281], [9.479, 6.109, 10.15], [10.52, 7.771, 6.635], [7.915, 3.64, 0.027], [8.472, 6.254, 7.431], [7.757, 2.9, 7.785], [3.864, 7.357, 2.509], [7.027, 4.547, 2.483], [9.227, 2.544, 5.514], [0.24, 4.969, 6.292], [1.581, 3.328, 2.891], [9.8, 9.865, 5.277], [4.0, 1.731, 6.74], [6.444, 9.617, 1.402], [2.571, 3.673, 9.06], [3.09, 8.658, 7.813], [8.708, 9.437, 10.217], [7.03, 7.823, 9.232], [4.107, 4.662, 7.04], [3.115, 0.825, 9.269], [1.35, 0.259, 1.907], [6.252, 7.017, 1.399], [1.887, 6.144, 7.998], [3.881, 10.199, 2.847], [3.688, 2.163, 3.787], [1.982, 8.857, 4.102], [2.137, 6.245, 0.408], [4.748, 1.505, 1.248], [1.565, 10.275, 6.51], [9.952, 4.192, 8.385], [6.23, 0.533, 7.239], [4.723, 4.453, 4.037], [1.509, 2.366, 6.375], [6.189, 9.548, 3.908], [5.493, 9.788, 9.173], [6.45, 5.315, 8.64], [10.511, 3.655, 0.456], [3.954, 9.897, 5.639], [9.11, 0.74, 7.918], [9.73, 1.299, 0.399], [0.502, 7.949, 9.42], [8.83, 4.929, 4.654], [5.342, 2.87, 8.908], [0.668, 1.838, 8.723], [8.153, 8.844, 7.081], [8.963, 9.144, 2.266], [3.444, 9.008, 0.221], [2.353, 4.345, 4.949], [8.68, 6.748, 1.93], [4.967, 4.37, 0.548], [0.733, 8.35, 1.776], [6.325, 1.932, 4.731], [6.718, 4.238, 5.815]], "Si": [[9.171, 8.469, 5.916], [7.007, 6.72, 8.043], [2.09, 2.094, 9.384], [3.187, 3.754, 3.658]]}}, "run_times": ["melt and quench on the learned potential PET-MAD-S 1.6 (with VASP's single points, to correct its pressure), 6 runs (99 atoms): 3,299 to 7,739 s each on 4 vCPUs (AMD EPYC, Intel Xeon).", "r²SCAN+rVV10 relaxation in VASP, 6 runs (99 atoms): 242 to 2,889 s each on 16 vCPUs (AMD EPYC, Intel Xeon).", "r²SCAN response to a field in VASP, 4 runs (99 atoms): 1,080 to 3,449 s each on 16 vCPUs (AMD EPYC, Intel Xeon).", "r²SCAN+rVV10 force constants in VASP, 4 runs (99 atoms): 465 to 648 s each on 16 vCPUs (AMD EPYC, Intel Xeon).", "r²SCAN+rVV10 elastic constants in VASP, 6 runs (99 atoms): 798 to 1,138 s each on 16 vCPUs (AMD EPYC, Intel Xeon).", "HSE06 levels in VASP, 4 runs (99 atoms): 181 to 252 s each on 16 vCPUs (AMD EPYC, Intel Xeon).", "r²SCAN optical spectrum in VASP, 4 runs (99 atoms): 606 to 772 s each on 16 vCPUs (AMD EPYC, Intel Xeon)."]}